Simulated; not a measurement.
{"property": "core-level binding energies and their shifts (XPS)", "surface": "bare TiN(100)", "species": "MoCl5 (molybdenum pentachloride), adsorbed whole. 4 of its Cl are each bonded to 1 Ti of the surface; its Mo is bonded to 1 N of the surface.", "structure_from": "r²SCAN+rVV10 in our DFT code relaxed it, after a search with a learned potential. It's the lowest structure found in which the adsorbate stays whole, and its reactions, which may lead lower, weren't searched for. In that functional it lies at -6.57 eV from the clean slab and the free adsorbate.", "series": ["Core levels after adsorption of compounds of Mo on bare TiN(100), changing the ligands", "Core levels after adsorption of the compounds MCl5 on bare TiN(100), changing the central atom M", "Core levels after adsorption of MoCl5 on the bare (100) faces of cubic nitrides and carbides, changing the compound", "Core levels after adsorption of MoCl5 on the metals, nitrides and oxides that meet in selective deposition, changing the surface"], "slab": "The slab was cut from the bulk crystal, with 4 atomic layers. The lowest 2 are held at the bulk's places. Here its cell has 52 Ti, 52 N, Mo and 5 Cl in all, on 1.16 nm², which makes 0.86 of the added species per nm².", "definition": "A binding energy is the energy that takes one electron out of that atom's core shell, with the other electrons relaxed and the nuclei held, as in the main line of an X-ray photoelectron spectrum (XPS). It counts from the Fermi level. For a shift from a gas, the clean face's work function is added. A shift is this line less the other, so that a positive one is a higher binding energy. Its initial-state part is the change in the depth of the shell's Kohn–Sham level without a hole, and its final-state part is the rest, which is negative where the hole is better screened. Satellites, multiplets and vibrations are left out.", "method": "Plane-wave PAW DFT in VASP 6.6.1, in r²SCAN, RPBE and PBEsol, all on that one structure, with a cutoff of 450 eV, real-space projectors, Gaussian smearing of 0.15 eV, a Γ-centred 3×3 mesh, and the Coulomb kernel cut off across the vacuum. The PAW files are Ti_sv, N_GW, Mo_sv and Cl_GW. Each energy is the difference of two self-consistent total energies, with and without the hole (ΔSCF). The hole is spherical and has no spin, and the rest of the core is frozen. The runs are spin-polarised, with a free moment. The electron goes to the Fermi level. Our own classical correction, for a charge and its mirror image with the calculated dipole, takes out the repulsion of the hole's periodic images. Where a run lost the species' moment, it was started again with a moment held at first and then freed, and the lower state is used, unless that start failed or strongly magnetised the slab. Charges are Bader's, from critic2, and count the hole's own. They're only a rough guide to a shift, since a hole makes its atom's basin swell, and the border between two atoms of one element moves easily. So a species' gain of Bader electrons overstates what the hole draws from the slab, most of all where its atom is bonded to the surface. A bond here is a distance within about 0.4 Å of the sum of two covalent radii.", "scale": "The calculation gives only differences, so each functional is made to match one measured line of each element, which no shift depends on: Mo 3d5/2 at 227.9 eV from the Fermi level in molybdenum (as given by the X-Ray Data Booklet); Cl 2p3/2 at 207.39 eV in HCl gas (as given by Beach, 1985); Ti 2p3/2 at 453.8 eV from the Fermi level in titanium (as given by the X-Ray Data Booklet); N 1s at 405.52 eV in NH3 gas (as given by Jana and Herbert, 2023).", "known_errors": "Our lab check was on faces of metals, clean and with atoms or small molecules. r²SCAN missed 19 measured shifts of the substrate's own top atoms by 0.07 eV on average, or 20% of their mean size (RPBE by 0.06 eV and PBEsol by 0.06 eV), and by 0.1 at most, and had the right sign in 15 of the 15 of 0.2 eV or more. It missed 34 binding energies by 0.20 eV on average, or 0.05% (RPBE by 0.26 eV and PBEsol by 0.27 eV), and by 0.7 at most. In a change of those from one species or surface to another it missed by 0.29 eV, or 23% of the changes' mean size. That met our own marks. It had no case like this one, with such a species on this sort of substrate, so these values' errors may be larger. A transition metal's own line in a compound is less sure: r²SCAN missed 6 measured shifts of Ti, Cr, Fe and Co between gases by 0.45 eV on average, or 18% (HSE06 by 0.30 eV). The scale of Mo and Ti is set in a metallic crystal, and carries over to other materials less well. On such scales r²SCAN's binding energies of gases were off from measurements by -0.1 to +0.1 eV for Sn, -1.2 to -0.3 eV for Ti, -1.1 to -0.3 eV for Cr, +0.3 to +0.4 eV for Fe and +0.2 to +0.9 eV for Co (at most 0.3%), and no other element was tested. A distance between such a line and another element's has that error too, and shifts between like compounds should be surer. On the molecules by which we chose the PAW files, r²SCAN's shifts differed on average from those of all-electron PySCF, whose whole core relaxes, by 0.17 eV for Mo (3%; 4 molecules; 0.04 eV in the final-state part alone), 0.09 eV for Cl (3%; 7 molecules; 0.03 eV in the final-state part alone), 0.09 eV for Ti (3%; 3 molecules; 0.10 eV in the final-state part alone) and 0.04 eV for N (1%; 8 molecules; 0.02 eV in the final-state part alone). In tests on Al, Cu or Ru, a line moved by 0.02 eV on average and 0.07 at most with the holes twice as far apart, at the same coverage (6 holes, in PBEsol); by 0.01 eV on average and 0.02 at most with a finer k-mesh (6 holes, in PBEsol); by 0.04 eV on average and 0.14 at most with a cutoff of 600 eV and exact projectors (6 holes, in r²SCAN). At the top of a tall species the holes' distance moved one by 0.11 eV. No thicker slab of a metal was tested. No shift of a surface species from a free molecule was checked against measurements, and such a one also has the error of the face's vacuum level. The lines are for this coverage, and include the field of the species in the other cells. In three PBEsol tests outside metals, a quarter of the coverage moved a line by 0.14 to 0.37 eV, or 14 to 27% of the species' change to the vacuum level. A line also depends on its structure: bonds 0.02 Å shorter moved one molecule's Hf 4f by 0.22 eV.", "substrate": {"about": "Its own lines are of a hole in a supercell of 128 atoms of the bulk crystal, at the slab's calculated lattice. The scales' crystals have lattices of their own, so even a pure metal's line can differ a little from the one that sets its scale.", "binding_energy_eV": {"Ti 2p3/2": {"r²SCAN": 454.73, "RPBE": 454.75, "PBEsol": 454.76}, "N 1s": {"r²SCAN": 397.22, "RPBE": 397.22, "PBEsol": 397.43}}, "clean_face's_work_function_eV": {"r²SCAN": 2.71, "RPBE": 2.63, "PBEsol": 2.91}, "work_function_with_the_species_in_r²SCAN_eV": 5.11}, "lines": [{"line": "Mo 3d5/2", "atom": "Mo1", "which_is": "Mo in MoCl5, bonded to 5 Cl, and to N of the surface", "atoms_like_it_with_itself": 1, "bond_lengths_ang": {"Cl": [2.34, 2.45, 2.45, 2.45, 2.45], "surface N": [2.24]}, "height_over_the_clean_face's_outermost_heavy_atom_ang": 2.3, "doubt": "The atom has a moment, so its measured line is split by the hole's spin, and this is only about the mean of those parts.", "binding_energy_eV": {"r²SCAN": 228.66, "RPBE": 228.47, "PBEsol": 228.48}, "shifts": [{"from": "free Mo(CO)6's Mo bonded to 6 C", "eV": {"r²SCAN": -3.48, "RPBE": -3.61, "PBEsol": -3.41}, "initial-state_part_in_r²SCAN_eV": -0.56, "final-state_part_in_r²SCAN_eV": -2.92}], "in_r²SCAN": {"bader_charge_without_and_with_the_hole_e": [1.6, 1.2], "species'_gain_of_bader_electrons_with_the_hole": 1.21, "moment_without_and_with_the_hole_muB": [1.8, 0.96], "correction_for_the_hole's_images_already_included_eV": 0.0}}, {"line": "Cl 2p3/2", "atom": "Cl2", "which_is": "Cl in MoCl5, bonded to Mo, and to Ti of the surface", "atoms_like_it_with_itself": 4, "bond_lengths_ang": {"Mo": [2.45], "surface Ti": [2.43]}, "height_over_the_clean_face's_outermost_heavy_atom_ang": 2.4, "binding_energy_eV": {"r²SCAN": 198.85, "RPBE": 198.83, "PBEsol": 198.83}, "shifts": [{"from": "free HCl's Cl bonded to H", "eV": {"r²SCAN": -5.83, "RPBE": -5.94, "PBEsol": -5.65}, "initial-state_part_in_r²SCAN_eV": -2.0, "final-state_part_in_r²SCAN_eV": -3.83}], "in_r²SCAN": {"bader_charge_without_and_with_the_hole_e": [-0.62, -0.03], "species'_gain_of_bader_electrons_with_the_hole": 0.62, "correction_for_the_hole's_images_already_included_eV": -0.02}}, {"line": "Cl 2p3/2", "atom": "Cl3", "which_is": "Cl in MoCl5, bonded to Mo", "atoms_like_it_with_itself": 1, "bond_lengths_ang": {"Mo": [2.34]}, "height_over_the_clean_face's_outermost_heavy_atom_ang": 4.6, "doubt": "The hole draws much of an electron from the slab, although it lies over 4 Å above the surface. That state may be weak in a spectrum, whose main line would then lie higher.", "binding_energy_eV": {"r²SCAN": 197.39, "RPBE": 197.49, "PBEsol": 197.54}, "shifts": [{"from": "free HCl's Cl bonded to H", "eV": {"r²SCAN": -7.3, "RPBE": -7.27, "PBEsol": -6.95}, "initial-state_part_in_r²SCAN_eV": -3.55, "final-state_part_in_r²SCAN_eV": -3.75}], "in_r²SCAN": {"bader_charge_without_and_with_the_hole_e": [-0.55, 0.02], "species'_gain_of_bader_electrons_with_the_hole": 0.79, "correction_for_the_hole's_images_already_included_eV": -0.14}}, {"line": "Ti 2p3/2", "atom": "Ti4", "which_is": "surface Ti bonded to 5 N, and to Cl of the species", "atoms_like_it_with_itself": 4, "bond_lengths_ang": {"N": [2.1, 2.13, 2.13, 2.13, 2.16], "species Cl": [2.43]}, "height_over_the_clean_face's_outermost_heavy_atom_ang": 0.0, "binding_energy_eV": {"r²SCAN": null, "RPBE": null, "PBEsol": null}}, {"line": "N 1s", "atom": "N5", "which_is": "surface N bonded to 5 Ti, and to Mo of the species", "atoms_like_it_with_itself": 1, "bond_lengths_ang": {"Ti": [2.08, 2.16, 2.16, 2.16, 2.16], "species Mo": [2.24]}, "height_over_the_clean_face's_outermost_heavy_atom_ang": 0.1, "binding_energy_eV": {"r²SCAN": 397.38, "RPBE": 397.44, "PBEsol": 397.69}, "shifts": [{"from": "the substrate's own line", "eV": {"r²SCAN": 0.16, "RPBE": 0.23, "PBEsol": 0.25}, "initial-state_part_in_r²SCAN_eV": 0.27, "final-state_part_in_r²SCAN_eV": -0.11}], "in_r²SCAN": {"bader_charge_without_and_with_the_hole_e": [-1.8, -1.51], "correction_for_the_hole's_images_already_included_eV": 0.0}}], "agreement_of_the_functionals": {"shifts_whose_sign_they_agree_on": 4, "shifts_whose_sign_they_disagree_on": 0, "their_mean_span": "0.23 eV, or 5% of the shifts' mean size"}, "clean_face's_top_atoms'_binding_energies_in_r²SCAN_eV": ["N bonded to 5 Ti, 0.0 Å deep: 396.83", "Ti bonded to 5 N, 0.2 Å deep: 454.80", "N bonded to 6 Ti, 2.2 Å deep: 397.44", "Ti bonded to 6 N, 2.2 Å deep: 454.55"], "structure": {"about": "In Å, with z along the outward normal. The atoms with lines are numbered, and the rest of the species and the slab's nearest atoms follow.", "cell_ang": [[10.77, 0.0, 0.0], [0.0, 10.77, 0.0], [0.0, 0.0, 22.0]], "atoms": ["Mo1 0.00 0.00 0.00", "Cl2 2.40 0.48 0.13", "Cl3 0.00 0.00 2.34", "Ti4 0.42 -2.12 -2.28", "N5 0.00 0.00 -2.24", "Cl 0.48 -2.40 0.13", "Cl -0.48 2.40 0.13", "Cl -2.40 -0.48 0.13", "Ti 0.00 0.00 -4.32", "N 0.83 -4.17 -2.37", "N 0.41 -2.06 -4.41", "N -1.67 -2.50 -2.36", "N 2.50 -1.67 -2.36", "Ti -2.12 -0.42 -2.28", "Ti -0.42 2.12 -2.28", "Ti 2.12 0.42 -2.28", "Ti 2.91 -3.73 -2.45", "Ti -1.25 -4.56 -2.46", "Ti 0.83 -4.12 -4.47", "N -2.51 1.67 -2.36", "N 1.67 2.51 -2.36", "Ti 2.45 -1.64 -4.46", "Ti -1.64 -2.45 -4.46", "N -2.07 -0.41 -4.41", "N -0.41 2.06 -4.41", "N 2.06 0.41 -4.41", "N -4.17 -0.83 -2.37", "N -0.84 -6.60 -2.37", "N 4.17 0.84 -2.37"]}, "run_times": ["the ground state of a slab in VASP, in PBEsol and then RPBE and then r²SCAN (110 atoms): 4,991 s on 32 vCPUs (AMD EPYC).", "the ground state of a slab in VASP, in r²SCAN and then RPBE and then PBEsol (110 atoms): 7,281 s on 32 vCPUs (AMD EPYC).", "a core hole of a slab in VASP, in PBEsol and then RPBE and then r²SCAN, 5 runs (110 atoms): 4,191 to 10,822 s each on 32 vCPUs (Intel Xeon).", "a core hole of a slab in VASP, in r²SCAN and then RPBE and then PBEsol, 2 runs (110 atoms): 6,784 to 7,591 s each on 32 vCPUs (AMD EPYC)."]}